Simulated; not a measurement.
{"material": "amorphous Co₆₆B₁₈Hf₁₆", "nominal_atomic_percent": {"B": 18.0, "Co": 66.0, "Hf": 16.0}, "how_its_cells_were_made": "The learned potential PET-OMat-S 1.0 cooled 4 melts of about 100 atoms (starting temperature 3600 to 4300 K) at 100 to 120 K/ps, with its pressure corrected to DFT's, to 45% of their starting temperature, and then to 300 K in a few ps. VASP, in r²SCAN at one k-point, with collinear spin from a ferromagnetic start, then relaxed each glass's atoms and volume at 0 K. So fast a quench leaves more disorder than a real glass has, and the composition may really crystallise or unmix.", "cell": "Number 3 of 3. One cell's values scatter about the glass's.", "atoms_in_the_cell": {"B": 18, "Co": 66, "Hf": 16}, "structure": {"method": "A learned potential's quench, relaxed in r²SCAN by VASP.", "cubic_cell_side_angstrom": 10.431, "positions_angstrom": {"B": [[1.63, 4.13, 6.4], [1.26, 0.29, 1.29], [8.62, 6.89, 9.8], [5.94, 2.45, 6.57], [9.06, 8.72, 5.12], [4.62, 6.27, 2.23], [2.75, 8.01, 5.23], [3.18, 8.96, 3.83], [3.17, 9.88, 8.91], [6.97, 3.95, 10.25], [5.52, 3.38, 2.45], [5.62, 7.7, 9.44], [3.14, 5.64, 9.8], [5.22, 4.62, 10.08], [2.53, 3.21, 7.57], [8.19, 1.14, 2.6], [3.44, 1.57, 4.92], [8.6, 3.57, 4.92]], "Co": [[4.28, 9.03, 10.36], [4.66, 6.56, 0.31], [2.84, 9.77, 2.0], [0.38, 9.81, 5.8], [6.44, 6.35, 7.0], [6.56, 9.55, 10.03], [6.05, 3.54, 8.44], [1.52, 7.67, 6.78], [3.02, 7.66, 8.89], [5.25, 8.77, 7.78], [1.73, 4.35, 0.04], [4.7, 5.95, 8.46], [6.32, 1.63, 2.6], [3.51, 6.91, 3.8], [3.82, 2.3, 2.73], [8.54, 3.62, 8.85], [0.71, 3.5, 8.48], [3.79, 4.34, 1.16], [2.4, 1.31, 8.4], [7.15, 4.1, 6.23], [5.5, 2.69, 0.5], [0.23, 9.19, 1.94], [8.65, 5.15, 0.36], [7.56, 1.78, 4.69], [2.45, 5.31, 7.91], [4.85, 8.61, 5.18], [8.68, 5.79, 8.02], [0.32, 5.7, 6.76], [7.5, 7.9, 8.53], [4.36, 0.21, 3.77], [4.76, 8.38, 2.46], [7.01, 4.04, 3.78], [10.07, 3.19, 0.25], [3.75, 3.51, 9.09], [4.52, 4.66, 3.53], [2.31, 5.1, 2.77], [6.19, 5.02, 1.52], [1.76, 9.36, 10.33], [5.33, 0.09, 1.33], [0.21, 5.12, 1.68], [9.59, 3.71, 6.71], [9.83, 1.79, 5.29], [5.85, 0.37, 6.07], [3.9, 7.1, 6.63], [5.29, 2.48, 4.63], [2.3, 5.78, 5.33], [9.39, 10.31, 3.73], [9.93, 1.16, 1.59], [0.62, 1.16, 10.02], [2.72, 3.4, 4.5], [6.78, 5.83, 9.5], [9.74, 7.25, 1.14], [7.12, 8.47, 6.17], [9.34, 2.72, 3.19], [8.19, 9.82, 1.6], [1.45, 2.92, 2.05], [1.58, 2.09, 6.12], [7.68, 1.95, 7.33], [1.16, 9.41, 8.2], [8.55, 5.61, 2.78], [9.54, 8.21, 7.18], [7.55, 10.15, 7.99], [8.42, 10.43, 5.93], [7.88, 3.28, 1.57], [8.7, 7.92, 3.23], [4.0, 2.16, 6.72]], "Hf": [[5.16, 0.94, 8.59], [0.56, 6.52, 9.24], [9.43, 9.25, 9.88], [10.09, 1.05, 7.72], [0.39, 4.33, 4.3], [4.5, 4.55, 6.24], [0.7, 7.76, 4.02], [1.48, 0.76, 3.68], [3.13, 1.54, 0.4], [7.77, 1.44, 10.28], [6.82, 9.68, 3.76], [6.09, 6.55, 4.16], [3.05, 10.09, 6.41], [8.67, 6.24, 5.45], [6.97, 7.54, 1.2], [2.39, 7.29, 1.29]]}}, "density": {"method": "The volume that VASP's r²SCAN gave after the learned potential's quench.", "known_error": "Against 31 measured amorphous metals it was 3% high on average, and its root-mean-square error in a change was 9%.", "g_per_cm3": 10.2}}